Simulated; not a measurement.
{"formula": "PrCoGa", "space_group": "Pnma", "property": "surface energy and work function", "of": {"face": "(1 0 0)", "termination": "Pr, with Co at 0.80 Å beneath it as cut"}, "method": {"name": "r²SCAN on a slab", "program": "our DFT code", "known_error": "In our r²SCAN tests on four faces of Fe and Ni, work functions were 0.25 to 1.0 eV too low, and Fe's mean surface energy matched measurement; other magnets' are untested."}, "notes": ["The slab was started in the crystal's magnetic order, and no other was tried at the face.", "The surface stress is rough: in our test on one face of a metal, it went from 0.8 to 1.9 N/m with the mesh and the thickness.", "The moments are sizes, for each element's outermost atoms, however deep those lie. Each is within a sphere whose radius is about 0.4 of its atom's shortest bond, so a change in that bond at the face changes the value by that alone.", "The cut breaks 19.2 Pr–Ga (3.14 to 3.34 Å), 12.8 Pr–Pr (3.42 to 3.91 Å), 6.4 Co–Ga (2.50 Å) and 6.4 Pr–Co (2.94 Å) bonds per nm², for the two new faces together.", "The slab is bare and stoichiometric. A learned potential (PET-OMat) chose its cut and starting positions, from which r²SCAN relaxed it. A reconstruction may have been missed, and no other thickness was tried.", "The remaining notes are on the crystal's structure and ground state.", "Pr is calculated as trivalent, with its 4f electrons held in the core, so their moment and levels are left out. Its PAW file is pslibrary's, regenerated with an added f projector that was set by agreement with VASP.", "r²SCAN puts the magnetic metals Cr, Fe and Co too low in energy beside many of their compounds, so one that has been made can seem unstable, most of all where that element is among its competing phases.", "A non-collinear magnetic order, of which none was calculated, may be lower.", "r²SCAN can give a metal moments that are too large, or that the real one lacks, and can choose the wrong order."], "caution": "The crystal's structure or ground state is in some doubt; see the notes after the results.", "values": {"surface_energy_J_per_m2": 1.35, "work_function_eV": 2.48, "tensile_surface_stress_averaged_over_directions_N_per_m": 1.4, "outer_atoms_move_out_from_slab_middle_A": {"Pr": -0.15}, "moment_within_spheres_of_topmost_atoms_μB": {"Co": 1.63}, "their_moment_within_spheres_in_the_crystal_μB": {"Co": 1.59}}, "structure": {"cell": {"a": 7.616, "b": 4.611, "c": 6.777}, "sites": [["Pr", "4c", 0.0345, 0.25, 0.1832], ["Co", "4c", 0.3604, 0.25, 0.9298], ["Ga", "4c", 0.1862, 0.25, 0.6151]], "relaxed_in": "r²SCAN", "starting_structure": "a calculated one from the Materials Project", "slab": {"atoms": 48, "thickness_A": 15.2, "surface_cell": {"a": 8.17, "b": 8.22, "gamma": 111.5}}}, "ground_state": {"method": "r²SCAN", "program": "our DFT code", "energy_above_hull_meV_per_atom": 90, "magnetic_order_without_4f_moments": "antiferromagnetic"}, "notes_on_the_results": {"notes": ["The remaining notes are on the crystal's structure and ground state.", "The crystal's relaxation moved far from the starting structure.", "Another structure of this formula, one from OQMD in space group P4/nmm, lies 41 meV per atom below the crystal.", "In its magnetic order, a distortion strains the crystal by up to 0.3% and shifts atoms by up to 0.03 Å, which is averaged out in the structure that is given."]}, "run_times": {"this_property": ["The learned potential PET-OMat, first guess at the structure, which DFT may not use (24 atoms): 8 s on 4 vCPUs (AMD EPYC).", "The learned potential PET-OMat, screening and relaxations of candidate slabs, 3 runs (at most 96 atoms): from 99 s (1 face) to 4.5 min (14 faces) on 16 vCPUs (Intel Xeon), summing to 7.8 min.", "Our DFT code, r²SCAN relaxation in a fixed cell, 3 runs (spin-polarised, cell with vacuum): from 3.0 min (48 atoms, 20 k-points, 6 steps) to 3.8 min (72 atoms, 16 k-points, 5 steps) on 16 vCPUs, summing to 10 min.", "Our DFT code, r²SCAN single point, 6 runs (spin-polarised): from 84 s (24 atoms, 441 k-points) to 3.5 min (72 atoms, 30 k-points, cell with vacuum) on 16 vCPUs (AMD EPYC), summing to 14 min.", "Together these used 8.7 vCPU-hours.", "These runs were for 3 cuts of its faces together."]}}